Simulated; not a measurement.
{"formula": "ZnNiF5", "space_group": "C2/c", "property": "lattice thermal conductivity", "of": {"temperature_K": 600}, "method": {"name": "the phonons' Boltzmann equation by relaxation times, with three-phonon and isotope scattering but none by spins, and wave-like tunnelling between branches, on forces from r²SCAN+U", "program": "The DFT code and phono3py 4.13, with our own scripts for the force constants", "known_error": "In our tests near 300 K, some in PBEsol, crystals that were too anharmonic for this method or had imaginary modes came out at 0.3 to 4 times the measured value."}, "notes": ["The crystal is taken as perfectly ordered, and any mixing of its elements on one kind of site, as in a solid solution, would usually lower the conductivity, and greatly if their masses differ widely.", "The forces are those of the antiferromagnetic state that was calculated, at 0 K. Heat that the spins carry is left out, and so is their scattering of phonons. That scattering would lower the lattice's part, above all where the spins are disordered. In our test at 300 K, MnF₂, MnO and MnTe, and NiO and Fe₂O₃ with a U, came out at 0.7 to 1.4 times their measured conductivities, but Cr₂O₃ at 3.4 times.", "An element's sites are numbered in the order in which the structure lists them.", "Wavevectors q are in the reciprocal axes of the conventional cell.", "The remaining notes are on the crystal's structure and ground state.", "In our tests on five chlorides and bromides, the gap in r²SCAN with a U was up to 1.5 eV too narrow. We have tested no fluoride, whose gap may be several eV too narrow.", "r²SCAN+U can choose the wrong magnetic order, or give one to a crystal that really has none."], "caution": "Some of these results are doubtful; see the notes after them.", "structure": {"cell": {"a": 8.379, "b": 5.846, "c": 7.504, "beta": 117.64}, "sites": [["Zn", "4e", 0, 0.4667, 0.25], ["Ni", "4a", 0, 0, 0], ["F", "4e", 0, 0.123, 0.25], ["F", "8f", 0.0352, 0.2993, 0.9596], ["F", "8f", 0.239, 0.0482, 0.64]], "relaxed_in": "r²SCAN+U (U = 2.4 eV on Ni)", "starting_structure": "a calculated one from the Materials Project"}, "values": {"conductivity_W_per_m_K": null}, "ground_state": {"method": "r²SCAN+U", "program": "dft", "energy_above_hull_meV_per_atom": 31, "magnetic_order": "antiferromagnetic"}, "notes_on_the_results": {"notes": ["The conductivity isn't settled, since the fitted force constants give imaginary phonons, among them a long sound wave of 17i cm⁻¹ at q = (0, 2/9, 0) (in the Brillouin zone of C2/c), with 48% of its kinetic energy on F (22% on F3 and 21% on F2), 33% on Zn and 18% on Ni, so the crystal may be unstable at 0 K in this method, though the error from the fit or the k-points can be as large in a soft mode.", "With the imaginary modes simply left out, phono3py gives 1.2 W/(m K) at 600 K, as a mean over directions, with principal values from 0.89 to 1.5. That is by relaxation times and tunnelling, and without four-phonon scattering. It may be far off, and counts as no value. In our test in DFT, five real crystals with modes of up to 110i cm⁻¹ came out at 0.3 to 1.9 times their measured conductivities.", "In its harmonic spectrum, by frozen waves, a mode at Γ or on the zone's boundary is too soft, beside the calculation's noise, to be sure of its frequency or that it's real."]}, "run_times": {"this_property": ["Drawing of randomly displaced supercells: 4 s on 4 vCPUs (Intel Xeon).", "r²SCAN+U single point, 54 runs (spin-polarised): from 55 s (112 atoms, 6 k-points) to 7.4 min (140 atoms, 12 k-points) on 16 vCPUs, summing to 2.8 h.", "PBEsol+U single point, 2 runs (28 atoms, 30 k-points, spin-polarised): 9 to 11 s each on 4 vCPUs (AMD EPYC).", "PBEsol+U single point, 2 runs (28 atoms, spin-polarised): 20 s (192 k-points) and 23 s (120 k-points) on 16 vCPUs.", "PBEsol+U search for the lowest filling of the orbitals (28 atoms, 8 k-points, spin-polarised, light settings): 34 s on 4 vCPUs (AMD EPYC).", "PBEsol+U relaxation, 2 runs (28 atoms, spin-polarised): 16 s (30 k-points, 6 steps) and 16 s (64 k-points, 2 steps) on 16 vCPUs (Intel Xeon).", "PBEsol+U single point with band energies, 2 runs (28 atoms, 120 k-points, spin-polarised): 20 s (bands at 21 k-points) and 50 s (bands at 129 k-points) on 16 vCPUs (Intel Xeon).", "PBEsol+U DFPT permittivity and Born charges with their ground state (28 atoms, 72 k-points, further k-points of its own for the field's response, spin-polarised): 2.0 min on 16 vCPUs (Intel Xeon).", "phono3py, harmonic phonons, after a fit of force constants to given forces (14 atoms, 630 q-points): 73 s on 16 vCPUs (AMD EPYC).", "phono3py, phonon Boltzmann transport by relaxation times with three-phonon scattering, after a fit of force constants to given forces (14 atoms, 630 q-points): 3.7 min on 16 vCPUs (AMD EPYC).", "Together these used 47 vCPU-hours."]}}